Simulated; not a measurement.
{"formula": "LaNi5", "space_group": "P6/mmm", "property": "relaxed structure and ground state", "method": {"name": "RPBE", "program": "dft", "in_general": "The crystal is relaxed with density functional theory in a plane-wave PAW code, using RPBE, a GGA functional, with spin. DFT starts from a learned potential's guess (PET-MAD or PET-OMat) where that lies near the starting structure, and from the starting structure too where the guess goes far. A few collinear magnetic orders are tried wherever a moment survives, and the relaxation keeps the starting symmetry unless such an order lowers it. All this is at 0 K, for perfectly ordered crystals, without zero-point energy, spin–orbit coupling, a Hubbard U or long-range dispersion forces."}, "structure": {"cell": {"a": 5.053, "c": 4.023}, "sites": [["La", "1a", 0, 0, 0], ["Ni", "2c", "1/3", "2/3", 0], ["Ni", "3g", 0.5, 0, 0.5]], "relaxed_in": "RPBE", "starting_structure": "a measured one from the Crystallography Open Database", "before_relaxation": {"space_group": "P6/mmm", "cell": {"a": 5.013, "c": 3.987}, "sites": [["La", "1a", 0, 0, 0], ["Ni", "2c", "1/3", "2/3", 0], ["Ni", "3g", 0.5, 0, 0.5]]}}, "values": {"volume_Å3_per_atom": 14.83, "density_g_per_cm3": 8.07, "formation_energy_eV_per_atom": -0.277, "band_gap_eV": 0.0, "magnetic_order": "ferromagnetic", "net_spin_moment_μB_per_formula_unit": 1.51, "largest_atomic_spin_moment_μB": 0.4}, "measured": ["Measured at an unlisted temperature: a = 5.013 Å and c = 3.987 Å (Kisi et al., Journal of Alloys and Compounds, 1992; COD 1000025). The relaxed volume is 2.5% larger."], "notes_on_the_results": {"notes": ["Relaxed LaNi₅: space group P6/mmm, 6 atoms in the primitive cell, 14.83 Å³ per atom, 8.07 g/cm³", "Neighbours: La has 18 Ni (6 at 2.92 and 12 at 3.23 Å) and 2 La at 4.02 Å. Ni1 has 9 Ni (6 at 2.48 and 3 at 2.92 Å) and 3 La at 2.92 Å. Ni2 has 8 Ni (4 at 2.48 and 4 at 2.53 Å) and 4 La at 3.23 Å [icosahedron].", "Formation energy: −0.277 eV per atom, from double hcp La (space group P6_3/mmc) and ferromagnetic fcc Ni (space group Fm-3m).", "Magnetism: ferromagnetic, with a net moment of 1.51 μB per formula unit (μ₀M = 0.198 T). The moments within atomic spheres, whose radii are about 0.4 of each atom's shortest bond and so grow with it, are La −0.06, Ni1 0.31, Ni2 0.40 μB. DFT often gives a metal weak moments that the real one lacks, so these may not be real.", "This is the lowest state found from eight collinear starts. On the structure relaxed from parallel spins, rougher runs with fewer k-points give the states these energies in meV per Ni: parallel, 0; no moments, +11.5. With each relaxed and with the full k-points, the best other state lies 9.9 meV per Ni higher.", "Band gap (RPBE): none, so it is a metal. The density of states at the Fermi level, averaged over about 0.1 eV, is 0.84 per eV per atom. Its spin polarisation is 55%, in favour of the minority spin."]}, "run_times": {"this_calculation": ["RPBE single point, 10 runs: from 6 s (6 atoms, 150 k-points, spin-polarised) to 41 s (12 atoms, 216 k-points, spin-polarised, light settings) on 4 vCPUs, summing to 2.6 min.", "RPBE relaxation, 2 runs (6 atoms, 6 steps): 8 s (576 k-points) and 18 s (640 k-points, spin-polarised) on 4 vCPUs (AMD EPYC).", "RPBE single point, 4 runs (6 atoms, 441 k-points, spin-polarised, light settings): 18 s to 2.3 min each on 4 vCPUs, summing to 3.6 min.", "RPBE single point (6 atoms, 441 k-points, spin-polarised, light settings): 15 s on 16 vCPUs (AMD EPYC).", "RPBE single point with band energies (6 atoms, 1,200 k-points, bands at 209 k-points, spin-polarised): 20 s on 4 vCPUs (AMD EPYC).", "Together these used 32 vCPU-minutes."]}}